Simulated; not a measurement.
{"formula": "DyRuGa3", "space_group": "Pm-3m", "property": "Mössbauer parameters", "of": {"nucleus": "99Ru"}, "method": {"name": "r²SCAN", "program": "our DFT code", "known_error": "In our tests its isomer shifts missed 11 measured ones by 0.06 mm/s on average, of a range of 1.9."}, "notes": ["The parameters are for atoms at rest. Velocities are for the γ ray of 89.4 keV. The coupling is eQVzz, for the excited level's tabulated quadrupole moment Q of +231 mb (Stone, IAEA, INDC(NDS)-0833, 2021).", "The isomer shift is against Ru metal, from the density at the nucleus by a straight line that is fitted to the measured shifts of 11 sites. Four of those are complex ions, which we calculated in salts of our own choice. We haven't compared this nucleus's calculated couplings with measured ones. Any hyperfine field from the 4f moments of Dy is left out.", "The remaining notes are on the crystal's structure and ground state.", "Dy is calculated as trivalent, with its 4f electrons held in the core, so their moment and levels are left out. Its PAW file is pslibrary's, regenerated with an added f projector that was set by agreement with VASP."], "structure": {"cell": {"a": 6.374}, "sites": [["Dy", "3c", 0, 0.5, 0.5], ["Ru", "3d", 0.5, 0, 0], ["Ga", "1b", 0.5, 0.5, 0.5], ["Ga", "8g", 0.21, 0.21, 0.21]], "relaxed_in": "r²SCAN", "starting_structure": "a calculated one from the Materials Project"}, "values": {"sites": {"Ru": {"isomer_shift_mm_per_s": -0.42, "quadrupole_coupling_mm_per_s": 0.23, "Vzz_1e21_V_per_m2": 3.0, "asymmetry": 0, "Vzz_axis": "along ⟨100⟩"}}}, "ground_state": {"method": "r²SCAN", "program": "our DFT code", "energy_above_hull_meV_per_atom": 3, "magnetic_order_without_4f_moments": "none"}, "notes_on_the_results": {"notes": ["By Löwdin's projections, Ru's d orbitals hold 7.47 electrons, and dxy + dx²−y² − (dxz + dyz)/2 − dz² is +0.10, with z along the axis of Vzz. These counts move charge from anions to cations, so they compare only between sites with like neighbours, and to about 0.03 electron. A positive imbalance makes Vzz more positive, but uneven p orbitals, which aren't counted, often outweigh it."]}, "run_times": {"this_property": ["Our DFT code, r²SCAN single point with electric field gradients, 2 runs (15 atoms): 21 s (500 k-points) and 26 s (686 k-points) on 4 vCPUs (AMD EPYC).", "Our DFT code, r²SCAN single point (15 atoms, 500 k-points): 28 s on 4 vCPUs (AMD EPYC).", "Together these used 5.0 vCPU-minutes."]}}